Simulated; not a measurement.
{"formula": "YGa3Al2", "space_group": "C2/c", "property": "Bader charges", "method": {"name": "r²SCAN, with Bader's analysis of the density", "program": "our DFT code", "known_error": "In our tests on over 100 crystals, our DFT code's and VASP's mean charges of an element differed by 0.01 e in the median, and by about 0.3 e at most, in perchlorates, where our DFT code's match a calculation with all the electrons."}, "notes": ["A Bader charge is not an oxidation state: in a salt it's usually smaller, and in an alloy it also counts how the atoms share the space.", "Our own script averages the atoms' charges, and gives any maximum of the density on a bond between two like atoms of a non-metal or metalloid to those atoms.", "Electrons between the atoms, as in an electride, count as an atom's unless the density has a maximum there."], "structure": {"cell": {"a": 5.535, "b": 16.128, "c": 5.474, "beta": 110.68}, "sites": [["Y", "4e", 0, 0.165, 0.25], ["Ga", "4e", 0, 0.7389, 0.25], ["Ga", "8f", 0.1711, 0.3574, 0.1446], ["Al", "8f", 0.2407, 0.5005, 0.4513]], "relaxed_in": "r²SCAN", "starting_structure": "a calculated one from the Alexandria database"}, "values": {"mean_charges_e": {"Y": 1.59, "Ga": -0.64, "Al": 0.17}, "mean_basin_volumes_Å3": {"Y": 16.7, "Ga": 20.9, "Al": 17.4}}, "ground_state": {"method": "r²SCAN", "program": "our DFT code", "energy_above_hull_meV_per_atom": 95, "magnetic_order": "none"}, "run_times": {"this_property": ["Our DFT code, r²SCAN single point with Bader charges (12 atoms, 360 k-points): 21 s on 16 vCPUs (Intel Xeon)."]}}